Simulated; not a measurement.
{"formula": "EuBiW2O9", "space_group": "Pnma", "property": "relaxed structure and ground state", "method": {"name": "PBE0", "program": "dft", "in_general": "The crystal is relaxed with density functional theory in a plane-wave PAW code, using PBE0, a hybrid functional with a quarter of exact exchange, with spin. DFT starts from a learned potential's guess (PET-MAD or PET-OMat) where that lies near the starting structure, and from the starting structure too where the guess goes far. A few collinear magnetic orders are tried wherever a moment survives, and the relaxation keeps the starting symmetry unless such an order lowers it. All this is at 0 K, for perfectly ordered crystals, without zero-point energy, spin–orbit coupling, a Hubbard U or long-range dispersion forces. Here r²SCAN relaxes each crystal first and searches its magnetic orders. PBE0 then relaxes it again on a coarser k-mesh, and its energy is corrected to the usual mesh by the change that r²SCAN shows between the two. In HSE06, where we tested it, that leaves an error of about 2 meV per atom in an insulator, and up to 20 in a metal. Where both functionals give a crystal no moments and a gap of over 0.15 eV, and r²SCAN shows that the coarser mesh displaces its structure, that is corrected in the same way.", "caveats": ["Spin–orbit coupling, which is left out, may narrow this gap. In our tests on 266 insulators with bismuth, pooled over methods from PBE and r²SCAN to hybrids and G₀W₀, it took 0.45 eV off the gap in the median, and up to 1.7."]}, "notes": ["Eu's 4f electrons are in the valence. Functionals often place such levels poorly, and we haven't tested PBE0 on them."], "caution": "Some of these results are doubtful; see the notes after them.", "structure": {"cell": {"a": 32.431, "b": 5.664, "c": 3.992}, "sites": [["Eu", "4c", 0.1671, 0.25, 0.2295], ["Bi", "4c", 0.0267, 0.25, 0.8059], ["W", "4c", 0.2939, 0.25, 0.2933], ["W", "4c", 0.4214, 0.25, 0.7907], ["O", "4c", 0.2404, 0.25, 0.2216], ["O", "4c", 0.2977, 0.25, 0.7367], ["O", "4c", 0.4273, 0.25, 0.234], ["O", "8d", 0.0287, 0.5239, 0.2288], ["O", "8d", 0.1118, 0.505, 0.2299], ["O", "8d", 0.179, 0.0237, 0.7253]], "relaxed_in": "PBE0", "starting_structure": "a measured one from the Crystallography Open Database", "before_relaxation": {"space_group": "Pnma", "cell": {"a": 32.295, "b": 5.652, "c": 3.985}, "sites": [["Eu", "4c", 0.1667, 0.25, 0.2364], ["Bi", "4c", 0.0276, 0.25, 0.794], ["W", "4c", 0.294, 0.25, 0.3002], ["W", "4c", 0.422, 0.25, 0.7976], ["O", "4c", 0.2414, 0.25, 0.226], ["O", "4c", 0.2984, 0.25, 0.742], ["O", "4c", 0.4269, 0.25, 0.243], ["O", "8d", 0.0281, 0.5237, 0.2357], ["O", "8d", 0.1114, 0.5047, 0.2329], ["O", "8d", 0.1788, 0.0254, 0.7294]]}}, "values": {"volume_Å3_per_atom": 14.1, "density_g_per_cm3": 7.9, "formation_energy_eV_per_atom": -2.203, "band_gap_eV": 3.57, "least_direct_gap_eV": 3.57, "magnetic_order": "ferromagnetic", "net_spin_moment_μB_per_formula_unit": 6.0, "largest_atomic_spin_moment_μB": 5.89}, "measured": ["The calculation began from the structure of COD 7016236 (Li et al., Dalton Transactions, 2011, doi:10.1039/c1dt10460h)."], "notes_on_the_results": {"notes": ["Relaxed EuBiW₂O₉: space group Pnma, 52 atoms in the primitive cell, 14.10 Å³ per atom, 7.90 g/cm³", "Neighbours: Eu has 7 O at 2.30 to 2.42 Å [2 more O at 3.05 Å]. Bi has 6 O (2 at 2.21, 2 at 2.29 and 2 at 2.78 Å) [2 more O at 3.21 Å]. W1 has 5 O (4 at 1.76 to 1.80 and 1 at 2.23 Å) [WO₅ trigonal bipyramid]. W2 has 6 O (3 at 1.77 to 1.78 and 3 at 2.08 to 2.23 Å) [WO₆ octahedron, uneven bonds, angles 76 to 103°]. O1 and O5 have 1 W at 1.76 to 1.77 Å and 1 Eu at 2.30 to 2.38 Å. O2 and O3 have 2 W (1 at 1.77 to 1.78 and 1 at 2.23 Å) (169 to 173° apart). O4 has 1 W at 2.08 Å and 3 Bi (1 at 2.21, 1 at 2.29 and 1 at 2.78 Å). O6 has 1 W at 1.80 Å and 2 Eu at 2.39 and 2.42 Å. The shortest Bi–W distance is 3.44 Å, Eu–W 3.56 Å, Bi–Bi 3.66 Å, Eu–Eu 3.99 Å and W–W 3.99 Å.", "DFT ends in this structure both from the starting structure and from a learned potential's guess. Those two relaxations were in r²SCAN, from whose result PBE0 went on.", "Formation energy: −2.203 eV per atom, from distorted bcc Eu (space group Cmme, antiferromagnetic in the lowest state that our search found in PBE0), rhombohedral Bi (space group R-3m), bcc W (space group Im-3m) and O₂ molecules.", "A moment of about 6 μB marks Eu as trivalent, or nearly so. The real trivalent ion has no moment in its ground state, since its orbital moment, which is left out here, cancels its spin. Functionals also tend to put its one empty majority-spin 4f level too low, which can make a gap far too narrow.", "Magnetism: undecided, since PBE0 can't rank its best parallel and opposed orders. The results here are for the one that is ferromagnetic, with a net moment of 6.00 μB per formula unit (μ₀M = 0.381 T). The moments within atomic spheres, whose radii are about 0.4 of each atom's shortest bond and so grow with it, are Eu 5.89 μB. r²SCAN searched the magnetic orders from five collinear starts, and its best with opposed spins was then relaxed in PBE0 too. In PBE0 that lies within 0.1 meV per Eu of parallel spins, which is too little to rank them.", "r²SCAN had relaxed the crystal to 14.09 Å³ per atom.", "Band gap (PBE0): 3.57 eV, direct, at a point near k = (0.17, 0.3, 0). Both edges belong to the majority spin. The conduction bands are as low at a point near k = (0, 0.33, 0.2), to within 0.01 eV. Spin–orbit coupling, which is left out, may narrow this gap. In our tests on 266 insulators with bismuth, pooled over methods from PBE and r²SCAN to hybrids and G₀W₀, it took 0.45 eV off the gap in the median, and up to 1.7. On this structure r²SCAN's gap is 0.32 eV, from a point near k = (0.33, 0.33, 0.5) to a point near k = (0, 0.3, 0.07), and its least direct gap within one spin is 0.40 eV. Here k is in the reciprocal axes of the conventional cell."], "on_the_method": {"caveats": ["A moment of about 6 μB marks Eu as trivalent, or nearly so. The real trivalent ion has no moment in its ground state, since its orbital moment, which is left out here, cancels its spin. Functionals also tend to put its one empty majority-spin 4f level too low, which can make a gap far too narrow."]}}, "run_times": {"this_calculation": ["The learned potential PET-OMat, first guess at the structure, which DFT may not use (52 atoms): 15 s on 4 vCPUs (AMD EPYC).", "r²SCAN single point, 14 runs (52 atoms, spin-polarised): from 41 s (35 k-points, light settings) to 3.0 min (128 k-points) on 16 vCPUs, summing to 22 min.", "r²SCAN single point, 2 runs (52 atoms, 8 k-points, spin-polarised): 38 to 50 s each on 4 vCPUs (AMD EPYC).", "r²SCAN relaxation, 2 runs (52 atoms, spin-polarised): 1.7 min (20 k-points, 8 steps) and 2.2 min (60 k-points, 11 steps) on 16 vCPUs.", "PBE0 single point, 3 runs (52 atoms, spin-polarised): from 92 s (15 k-points) to 3.2 min (8 k-points) on 32 vCPUs (AMD EPYC), summing to 6.8 min.", "PBEsol+U single point, 4 runs (52 atoms, 12 k-points, spin-polarised): 58 s to 2.2 min each on 4 vCPUs, summing to 5.6 min.", "PBEsol+U search for the lowest filling of the orbitals, 2 runs (52 atoms, 12 k-points, spin-polarised, light settings): 5.3 to 11 min each on 16 vCPUs (Intel Xeon).", "PBE0 single point, 2 runs (52 atoms, 8 k-points, spin-polarised): 14 to 23 min each on 32 vCPUs (AMD EPYC).", "PBE0 single point, with its SCF unconverged (52 atoms, 8 k-points, spin-polarised): 7.8 min on 32 vCPUs (AMD EPYC).", "PBE0 relaxation, 2 runs (52 atoms, 8 k-points, spin-polarised, 8 steps): 4.9 to 6.0 min each on 32 vCPUs (AMD EPYC).", "r²SCAN single point with band energies, 2 runs (52 atoms, 60 k-points, spin-polarised): 1.9 min (bands at 31 k-points) and 6.6 min (bands at 71 k-points) on 16 vCPUs (Intel Xeon).", "PBE0 single point with band energies (52 atoms, 15 k-points, bands at 3 k-points, spin-polarised): 2.5 min on 32 vCPUs (AMD EPYC).", "Together these used 49 vCPU-hours."]}}